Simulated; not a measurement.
{"formula": "Ni4B3", "space_group": "Pnma", "property": "relaxed structure and ground state", "method": {"name": "PBEsol", "program": "dft", "in_general": "The crystal is relaxed with density functional theory in a plane-wave PAW code, using PBEsol, a GGA functional, with spin. DFT starts from a learned potential's guess (PET-MAD or PET-OMat) where that lies near the starting structure, and from the starting structure too where the guess goes far. A few collinear magnetic orders are tried wherever a moment survives, and the relaxation keeps the starting symmetry unless such an order lowers it. All this is at 0 K, for perfectly ordered crystals, without zero-point energy, spin–orbit coupling, a Hubbard U or long-range dispersion forces."}, "structure": {"cell": {"a": 11.802, "b": 2.981, "c": 6.489}, "sites": [["Ni", "4c", 0.0506, 0.25, 0.2506], ["Ni", "4c", 0.1231, 0.25, 0.6682], ["Ni", "4c", 0.2993, 0.25, 0.8807], ["Ni", "4c", 0.3516, 0.25, 0.4915], ["B", "4c", 0.0253, 0.25, 0.9364], ["B", "4c", 0.2426, 0.25, 0.1835], ["B", "4c", 0.4603, 0.25, 0.9779]], "relaxed_in": "PBEsol", "starting_structure": "a measured one from the Crystallography Open Database", "before_relaxation": {"space_group": "Pnma", "cell": {"a": 11.954, "b": 2.982, "c": 6.568}, "sites": [["Ni", "4c", 0.0503, 0.25, 0.249], ["Ni", "4c", 0.1244, 0.25, 0.6675], ["Ni", "4c", 0.2998, 0.25, 0.8788], ["Ni", "4c", 0.3516, 0.25, 0.4912], ["B", "4c", 0.0315, 0.25, 0.9328], ["B", "4c", 0.2435, 0.25, 0.1792], ["B", "4c", 0.4644, 0.25, 0.9815]]}}, "values": {"volume_Å3_per_atom": 8.15, "density_g_per_cm3": 7.77, "formation_energy_eV_per_atom": -0.344, "band_gap_eV": 0.0, "magnetic_order": "none"}, "measured": ["Measured at an unlisted temperature: a = 11.954 Å, b = 2.982 Å and c = 6.568 Å (Acta Chemica Scandinavica, 1967; COD 1510943). The relaxed volume is 2.5% smaller. In the measured cell, the relaxed fractional coordinates put every atom within 0.08 Å of its measured place. One B atom's 2 nearest B in the measured crystal lie at a mean of 1.89 Å, and in the relaxed one the same atoms lie at a mean of 1.81 Å. Either the calculation or the measurement may be at fault, since published coordinates are often much less sure than the cell."], "notes_on_the_results": {"notes": ["Relaxed Ni₄B₃: space group Pnma, 28 atoms in the primitive cell, 8.15 Å³ per atom, 7.77 g/cm³", "Neighbours: Ni1 has 7 B at 2.06 to 2.31 Å and 6 Ni (2 at 2.46, 2 at 2.53 and 2 at 2.59 Å). Ni2 has 6 B at 2.09 to 2.18 Å and 7 Ni (1 at 2.49, 2 at 2.56 and 4 at 2.59 Å). Ni3 has 4 B (1 at 2.00, 2 at 2.03 and 1 at 2.08 Å) and 8 Ni at 2.43 to 2.60 Å. Ni4 has 6 B at 2.10 to 2.38 Å and 7 Ni at 2.43 to 2.60 Å. B1 and B3 have 2 B at 1.78 to 1.81 Å (111 to 113° apart) and 7 Ni at 2.00 to 2.17 Å. B2 has 9 Ni at 2.03 to 2.38 Å.", "Formation energy: −0.344 eV per atom, from ferromagnetic fcc Ni (space group Fm-3m) and α-rhombohedral B (space group R-3m).", "Magnetism: no moments. No lower state came from starting with parallel or opposed spins.", "Band gap (PBEsol): none, so it is a metal. The density of states at the Fermi level, averaged over about 0.1 eV, is 0.41 per eV per atom."]}, "run_times": {"this_calculation": ["The learned potential PET-OMat, first guess at the structure, which DFT may not use (28 atoms): 8 s on 4 vCPUs (Intel Xeon).", "PBEsol single point, 3 runs (28 atoms): from 18 s (144 k-points, light settings) to 21 s (42 k-points, spin-polarised) on 4 vCPUs (AMD EPYC), summing to 58 s.", "PBEsol single point, 10 runs: from 9 s to 43 s (both of those: 28 atoms, 144 k-points, spin-polarised, light settings) on 16 vCPUs, summing to 3.7 min.", "PBEsol relaxation (28 atoms, 168 k-points, 6 steps): 16 s on 16 vCPUs (AMD EPYC).", "PBEsol single point with band energies (28 atoms, 198 k-points, bands at 190 k-points): 14 s on 16 vCPUs (AMD EPYC).", "Together these used 72 vCPU-minutes."]}}